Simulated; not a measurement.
{"formula": "CsCl", "space_group": "Pm-3m", "property": "the electronic and static permittivities, Born charges and optical vibrations at Γ", "method": {"name": "the dielectric response, starting from the crystal as relaxed in BLYP", "program": "our DFT code", "run_in": "BLYP", "as_run": ["Our DFT code calculated the response to a field and the vibrations at Γ by perturbation theory in BLYP, for the relaxed crystal."], "by_quantity": ["birefringence: BLYP, of the electrons alone, at long wavelengths; in size", "refractive index: BLYP, of the electrons alone, at long wavelengths"], "in_general": "Perturbation theory gives the electronic permittivity and, except in most magnets, the Born charges. Where it can't take the ground state's functional, another stands in. Harmonic vibrations give the ions' part. Against measurements, r²SCAN's electronic permittivity was typically 5% off (HSE06's 2%), at worst 31% high or 66% low, and the top frequency 3%. Across 120 crystals, r²SCAN's static permittivity was typically 4% off below 20, and 21% above. Our DFT code gives the electrons' response and force constants. A repeat uses VASP. Our own scripts take slopes where runs give only forces or Berry phases, impose symmetry and sum rules, find the modes, and apply Gonze and Lee's formulas."}, "notes": ["Our DFT code calculated the response to a field and the vibrations at Γ by perturbation theory in BLYP, for the relaxed crystal."], "values": {"electronic_permittivity": 2.59, "static_permittivity": 12.7, "refractive_index": 1.609, "birefringence": 0, "lowest_optical_vibration_at_Γ_in_cm⁻¹": 61, "highest_vibration_at_Γ_without_the_longitudinal_shift_in_cm⁻¹": 61, "highest_vibration_at_Γ_with_the_longitudinal_shift_in_cm⁻¹": 134}, "structure": {"cell": {"a": 4.316}, "sites": [["Cs", "1a", 0, 0, 0], ["Cl", "1b", 0.5, 0.5, 0.5]], "relaxed_in": "BLYP", "starting_structure": "a measured one from the Crystallography Open Database"}, "notes_on_the_results": {"notes": ["Electronic permittivity ε∞, with the ions held: 2.59. Well below the gap and above the vibrations, the mean gives a refractive index of 1.609.", "Born charges in e, as means over directions: Cs +1.30, Cl −1.30.", "Static permittivity, with the ions free and the cell held: 12.7. The ions' part comes from the vibration at 61 cm⁻¹, whose kinetic energy is 79% Cl and 21% Cs.", "Optical vibrations at Γ, without the longitudinal shift, in cm⁻¹: 61* (×3). Those marked * are infrared-active. With the field that a long polar wave brings, the highest frequency in any direction is 134 cm⁻¹."]}, "run_times": {"this_calculation": ["Our DFT code, BLYP DFPT Γ-point phonons, permittivity and Born charges with their ground state (2 atoms, 108 k-points, 144-point k-mesh for the field's response in a reduced basis): 35 s on 4 vCPUs (Intel Xeon)."]}}